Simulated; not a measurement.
{"formula": "CsGaUO2(PO4)2", "space_group": "P-1", "property": "electronic permittivity and Born charges", "method": {"name": "HSE06 perturbation theory, with the ions held, on the structure from r²SCAN", "program": "dft", "known_error": "In our tests of HSE06 on 19 crystals without moments, the electronic permittivity was typically 2% from the measured one, and at worst 35% too low, but no tested crystal had Pa or a heavier actinide."}, "notes": ["The indices and the reflectance, at normal incidence, hold well below the gap and above the vibrations, and the polarisability is by Clausius and Mossotti's relation. A single permittivity is a mean over directions, and the single index and the reflectance follow from the mean electronic permittivity. The principal indices are listed lowest first, and the birefringence is their spread.", "Tensors have x along a and y in the plane of a and b, and a Born tensor is that of the atom at its site's listed position, with a row for each direction of the field. An element's sites are numbered in the structure's order.", "The structure's stability wasn't tested in HSE06.", "The values leave out spin–orbit coupling.", "The remaining notes are on the crystal's structure and ground state.", "Where empty 5f levels set the gap, that in r²SCAN can be far narrower than a hybrid functional's, and we haven't tested it against measurement.", "With spin–orbit coupling a gap in r²SCAN is usually too narrow, so it needn't be nearer the real one than the gap without."], "structure": {"cell": {"a": 7.834, "b": 8.564, "c": 9.016, "alpha": 66.18, "beta": 70.22, "gamma": 83.58}, "sites": [["Cs", "2i", 0.1642, 0.1931, 0.4884], ["Ga", "2i", 0.2544, 0.9209, 0.012], ["U", "2i", 0.2848, 0.579, 0.6653], ["P", "2i", 0.027, 0.2356, 0.0566], ["P", "2i", 0.4578, 0.8266, 0.2833], ["O", "2i", 0.055, 0.7301, 0.7803], ["O", "2i", 0.0953, 0.0497, 0.1139], ["O", "2i", 0.1195, 0.7532, 0.027], ["O", "2i", 0.1319, 0.509, 0.5942], ["O", "2i", 0.1818, 0.3615, 0.9279], ["O", "2i", 0.2981, 0.8562, 0.4217], ["O", "2i", 0.3863, 0.0398, 0.7878], ["O", "2i", 0.41, 0.824, 0.1325], ["O", "2i", 0.4443, 0.6538, 0.7253], ["O", "2i", 0.4752, 0.3507, 0.6231]], "relaxed_in": "r²SCAN", "starting_structure": "a measured one from the Crystallography Open Database"}, "values": {"electronic_permittivity": 2.47, "refractive_index": 1.57, "principal_refractive_indices": [1.547, 1.561, 1.609], "birefringence": 0.062, "reflectance_below_the_gap": 0.05, "electronic_polarisability_Å3_per_formula_unit": 20.5, "electronic_permittivity_tensor": [[2.44, 0.01, -0.08], [0.01, 2.44, -0.02], [-0.08, -0.02, 2.54]], "born_charges_e": [{"site": "Cs", "mean": 1.36, "tensor": [[1.49, 0.03, 0.03], [0.05, 1.38, -0.01], [0.08, 0.02, 1.2]]}, {"site": "Ga", "mean": 2.98, "tensor": [[3.26, 0.2, -0.1], [0.09, 2.82, -0.1], [0.32, -0.11, 2.86]]}, {"site": "U", "mean": 4.97, "tensor": [[4.84, 0.17, -0.45], [0.03, 4.93, 0.12], [-0.44, 0.08, 5.15]]}, {"site": "P1", "mean": 3.84, "tensor": [[3.3, -0.34, -0.32], [0.62, 4.13, 0.47], [-0.89, 0.06, 4.1]]}, {"site": "P2", "mean": 3.49, "tensor": [[3.42, 0.25, 0.33], [-0.2, 2.85, -0.81], [-0.38, -0.29, 4.2]]}, {"site": "O1", "mean": -1.97, "tensor": [[-1.27, 0.69, 0.48], [0.6, -2.28, -1.16], [0.58, -1.17, -2.35]]}, {"site": "O2", "mean": -1.78, "tensor": [[-1.42, 0.74, 0.07], [0.59, -2.61, 0.1], [0.11, 0.07, -1.3]]}, {"site": "O3", "mean": -1.62, "tensor": [[-2.18, -0.52, -0.34], [-0.91, -1.54, -0.28], [-0.17, -0.09, -1.15]]}, {"site": "O4", "mean": -1.26, "tensor": [[-1.83, -0.61, -0.45], [-0.64, -1.16, -0.27], [-0.51, -0.27, -0.8]]}, {"site": "O5", "mean": -1.9, "tensor": [[-1.27, -0.32, 0.91], [-0.38, -1.57, 0.84], [0.96, 1.0, -2.87]]}, {"site": "O6", "mean": -1.65, "tensor": [[-1.23, 0.3, 0.33], [0.38, -1.45, 0.22], [0.41, 0.11, -2.26]]}, {"site": "O7", "mean": -1.7, "tensor": [[-1.78, -0.61, 0.53], [-0.52, -1.32, 0.5], [0.73, 0.58, -1.99]]}, {"site": "O8", "mean": -1.68, "tensor": [[-2.01, -0.2, -0.99], [0.14, -0.88, 0.2], [-0.94, -0.16, -2.16]]}, {"site": "O9", "mean": -1.21, "tensor": [[-1.94, -0.72, -0.23], [-0.77, -1.02, -0.22], [-0.09, -0.12, -0.69]]}, {"site": "O10", "mean": -1.87, "tensor": [[-1.39, 0.93, 0.21], [0.92, -2.28, 0.38], [0.23, 0.31, -1.93]]}]}, "ground_state": {"method": "r²SCAN", "program": "dft", "energy_above_hull_meV_per_atom": 0, "magnetic_order": "none"}, "run_times": {"this_property": ["HSE06 single point (30 atoms, 12 k-points): 4.5 min on 16 vCPUs (Intel Xeon).", "HSE06 DFPT permittivity and Born charges with their ground state (30 atoms, 12 k-points): 9.2 min on 32 vCPUs (Intel Xeon).", "Together these used 6.1 vCPU-hours."]}}